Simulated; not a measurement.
{"formula": "La3AsS2", "space_group": "Immm", "property": "orbital make-up of the electronic states", "method": {"name": "r²SCAN+rVV10, with Löwdin's projections of the states", "program": "our DFT code", "known_error": "In our tests on 61 crystals, our DFT code and VASP agreed within 0.05 eV on a centre and 1 point on a share nine times in ten, but another choice of orbitals often changes a share by 10 to 60% of itself, and typically moves a centre by 0.1 eV, or by 0.3 for an early metal's d and 0.7 for a metal's p."}, "notes": ["Our DFT code projects the states on free atoms' orbitals, made orthogonal by Löwdin's method, and our own script averages over energy, so counts and shares are approximate.", "A shell's centre is the mean energy of the middle 80% of its filled states, over all its element's atoms, and its marks are the means around their 10% and 90% points. Its count includes its share of the bonds, so a formally empty shell has one too.", "Energies are from the Fermi level, and states are counted down to −12 eV, or −17 for La 5d, As 4s, As 4p and S 3p. A shell may have gaps between its marks, so its centre is a mean and needn't be a level. Weight in a distant band can pull a mark far out, and the centre too.", "Densities of states are of both spins, and are converged to about 5%, except beside narrow peaks and in dips. Those at the Fermi level are averaged over about 0.1 eV, so beside a steep edge they take in its tail.", "The rest of the states lies in shells that aren't named, such as most elements' outer s, or in no orbital, as between the atoms. Most metals' empty p shells aren't projected on, so their neighbours' counts and shares take in part of that weight.", "The d shell of La is wide enough to take in part of the neighbours' states, so its weight in the filled states and at the Fermi level can be too high.", "The f shell of La is empty in the free atom, so its count is mixed in from other states, and its weight in the filled states and at the Fermi level depends much on the projection."], "structure": {"cell": {"a": 4.231, "b": 5.976, "c": 12.645}, "sites": [["La", "2a", 0, 0, 0], ["La", "4i", 0, 0, 0.3315], ["As", "2d", 0.5, 0, 0.5], ["S", "4j", 0.5, 0, 0.1655]], "relaxed_in": "r²SCAN+rVV10", "starting_structure": "a calculated one from the Alexandria database"}, "values": {"filled_shells": {"La 5d": {"electrons_per_atom": 2.0, "centre_eV": null, "lower_mark_eV": null, "upper_mark_eV": -0.4}, "La 4f": {"electrons_per_atom": 0.2, "centre_eV": -2.43, "lower_mark_eV": -4.8, "upper_mark_eV": -0.2}, "As 4s": {"electrons_per_atom": 1.4, "centre_eV": -10.64, "lower_mark_eV": -10.9, "upper_mark_eV": -10.4}, "As 4p": {"electrons_per_atom": 3.7, "centre_eV": -2.71, "lower_mark_eV": -3.6, "upper_mark_eV": -2.2}, "S 3p": {"electrons_per_atom": 4.5, "centre_eV": -4.53, "lower_mark_eV": -5.2, "upper_mark_eV": -3.8}}, "states_at_the_fermi_level_per_eV_per_atom": 0.43, "mean_states_per_eV_per_atom_in_ranges_from_the_fermi_level": {"−1.5 to 0 eV": 0.22, "−0.3 to 0 eV": 0.38, "0 to 0.3 eV": 0.52, "0 to 1.5 eV": 0.8}, "shares_at_the_fermi_level_percent": {"La 5d": 72, "La 4f": 15, "S 3p": 4, "As 4p": 3, "the rest": 5}, "states_at_the_fermi_level_per_eV_per_atom_of_its_element": {"La 5d": 0.62, "La 4f": 0.13, "As 4s": 0.002, "As 4p": 0.089, "S 3p": 0.05}}, "ground_state": {"method": "r²SCAN+rVV10", "program": "our DFT code", "energy_above_hull_meV_per_atom": 0, "magnetic_order": "none"}, "notes_on_the_results": {"notes": ["Part of La 5d lies far down, among the s bands, which pull its lower mark down to −9.2 eV, and can pull its centre too, which comes out at −3.32 eV, so neither is given as a value.", "Within 1.5 eV of the Fermi level the density of states, per eV and atom and averaged over about 0.1 eV, is highest (1.97) at the upper end of that range. Within 1.5 eV of the Fermi level it is lowest (0.030) at the lower end of that range."]}, "run_times": {"this_property": ["Our DFT code, r²SCAN+rVV10 single point with density of states (6 atoms, 9×9×9 k-mesh, 16×16×16 k-mesh for the density of states): 31 s on 16 vCPUs (AMD EPYC)."]}}